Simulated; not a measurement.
{"formula": "CoCrS2", "space_group": "P-4m2", "property": "plasma frequency and Fermi velocity", "method": {"name": "r²SCAN+rVV10", "program": "The DFT code and BoltzTraP2 26.3.1", "known_error": "In our tests on 28 metals, its plasma frequencies missed the measured ones by 13% in the median and were mostly too high, most of all in the magnets Fe and FeSn, at 1.7 and 2.6 times the measured."}, "notes": ["BoltzTraP2 interpolated the bands from 2268 irreducible k-points. The sums over the Fermi surface are at 300 K, without spin–orbit coupling. The plasma frequency is Drude's, unscreened. All electrons are taken to have one mean free path λ, which isn't calculated. Correlations that make electrons heavier are left out.", "These are the figures of the magnetic order that is given, and can change much with that order.", "The remaining notes are on the crystal's structure and ground state.", "Without a U, r²SCAN+rVV10 can turn an insulating sulfide or selenide with moments into a metal, as r²SCAN did GaV₄S₈ in our tests, though most such metals had no gap in HSE06 either.", "r²SCAN+rVV10 can give a metal moments that are too large, or that the real one lacks, and can choose the wrong order.", "r²SCAN puts the magnetic metals Cr, Fe and Co too low in energy beside many of their compounds, so this crystal's energy above the hull may be too high."], "caution": "Some of these results are doubtful; see the notes after them.", "structure": {"cell": {"a": 3.764, "c": 5.053}, "sites": [["Co", "1a", 0, 0, 0], ["Cr", "1b", 0.5, 0.5, 0], ["S", "2g", 0, 0.5, 0.2491]], "relaxed_in": "r²SCAN+rVV10", "starting_structure": "a calculated one from the Alexandria database"}, "values": {"plasma_frequency_eV": 1.87, "rms_fermi_velocity_1e5_m_per_s": 3.16, "resistivity_times_mean_free_path_1e-16_ohm_m2": 44.8, "lowest_plasma_frequency_eV": 0.04, "highest_plasma_frequency_eV": 2.29, "resistivity_times_mean_free_path_along_best_axis_1e-16_ohm_m2": 29.9, "resistivity_times_mean_free_path_along_worst_axis_1e-16_ohm_m2": null}, "ground_state": {"method": "r²SCAN+rVV10", "program": "dft", "energy_above_hull_meV_per_atom": 213, "magnetic_order": "antiferromagnetic", "kind_of_order_is_decided_in_this_method": false}, "notes_on_the_results": {"notes": ["The plasma frequency is 2.29 eV in the ab plane and 0.04 along c, with a root mean square of 1.87. On their own k-mesh, these sums have 0.24 states per eV and atom at the Fermi level.", "The resistivity times λ is 29.9 × 10⁻¹⁶ Ω m² in the ab plane and 76000 along c, with a harmonic mean of 44.8. A product of over 999 isn't given as a value, since it is only rough, and the k-mesh's noise can make it far too low.", "A plasma frequency under 0.2 eV may be mostly the k-mesh's noise.", "The remaining notes are on the crystal's structure and ground state.", "The magnetic order is undecided, since the lowest states are too close to rank with confidence."]}, "run_times": {"this_property": ["r²SCAN+rVV10 single point with band energies, 12 runs (8 atoms, 1,568 k-points, spin-polarised): from 18 s (bands at 60 k-points) to 74 s (bands at 320 k-points) on 16 vCPUs (AMD EPYC), summing to 7.8 min.", "BoltzTraP2, band interpolation and Boltzmann transport, 5 runs (8 atoms): from 3 s (10 bands, 60 irreducible k-points) to 38 s (12 bands, 2,268 irreducible k-points) on 4 vCPUs (Intel Xeon), summing to 56 s.", "Together these used 2.1 vCPU-hours."]}}